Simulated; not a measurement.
{"formula": "Cs4UBr7", "space_group": "C2/m", "property": "band gap", "method": {"name": "HSE06, without phonons or spin–orbit coupling", "program": "dft", "known_error": "We have no test on such magnets, and in our tests on four magnetic dioxides of actinides HSE06 missed the measured gap by 0.3 eV on average."}, "notes": ["Spin–orbit coupling, which is left out, splits a partly filled f shell, and may change this gap markedly.", "Coordinates of k are in the reciprocal axes of the conventional cell.", "The remaining notes are on the crystal's structure and ground state.", "The ground state's moments on uranium are the spins alone, without the orbital moments that spin–orbit coupling brings. The real moments on uranium, and their order, may be quite different, or they may vanish.", "r²SCAN+U can choose the wrong magnetic order, or give one to a crystal that really has none."], "caution": "The crystal's structure or ground state is in some doubt; see the notes after the results.", "structure": {"cell": {"a": 18.198, "b": 5.939, "c": 12.343, "beta": 124.19}, "sites": [["Cs", "4i", 0.2681, 0, 0.6559], ["Cs", "4i", 0.4249, 0, 0.237], ["U", "2a", 0, 0, 0], ["Br", "2b", 0, 0.5, 0], ["Br", "4i", 0.078, 0, 0.2774], ["Br", "4i", 0.1714, 0, 0.036], ["Br", "4i", 0.3613, 0, 0.4591]], "relaxed_in": "r²SCAN+U (U = 1 eV on uranium)", "starting_structure": "a calculated one from the Alexandria database"}, "values": {"band_gap_eV": 2.81, "gap_type": "direct", "valence_top_at": "zone-boundary point k = (0, 0, 0.5)", "conduction_bottom_at": "zone-boundary point k = (0, 0, 0.5)", "least_direct_gap_eV": 2.81, "band_gap_with_spin_orbit_eV": null, "sizes_of_the_largest_moments_within_atomic_spheres_μB": {"U": 2.76}}, "ground_state": {"method": "r²SCAN+U", "program": "dft", "energy_above_hull_meV_per_atom": 51, "band_gap_eV": 2.19, "band_gap_with_spin_orbit_eV": 1.91, "magnetic_order": "ferromagnetic", "kind_of_order_is_decided_in_this_method": false}, "notes_on_the_results": {"notes": ["Both edges belong to the majority spin.", "The valence bands are as high at the zone-boundary point k = (1, 0, 0), to within 0.01 eV.", "HSE06 with spin–orbit coupling isn't set up here for magnets. The change that the coupling makes in r²SCAN+U would leave a gap of 2.52 eV, but what it does to this partly filled shell there needn't hold in HSE06.", "The remaining notes are on the crystal's structure and ground state.", "The magnetic order is undecided, since the lowest states are too close to rank with confidence."]}, "run_times": {"this_property": ["HSE06 single point with band energies, 2 runs (12 atoms, 24 k-points, bands at 4 k-points, spin-polarised): 9.8 to 15 min each on 32 vCPUs (Intel Xeon).", "PBEsol+U single point, 3 runs (12 atoms, 9 k-points, spin-polarised): 13 to 66 s each on 4 vCPUs (Intel Xeon), summing to 2.2 min.", "PBEsol+U search for the lowest filling of the orbitals (12 atoms, 9 k-points, spin-polarised, light settings): 2.0 min on 4 vCPUs (Intel Xeon).", "Together these used 13 vCPU-hours."]}}